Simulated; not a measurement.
{"formula": "Ag2CrZr2S6", "space_group": "P2/c", "property": "band gap", "method": {"name": "HSE06, without phonons or spin–orbit coupling", "program": "dft", "known_error": "In our tests HSE06 left no gap in two magnets that are measured to have one of about 1 eV or more."}, "notes": ["The calculation keeps the crystal's symmetry, so it could miss a gap that needs orbitals or charges to order, or atoms to pair.", "The remaining notes are on the crystal's structure and ground state.", "Without a U, r²SCAN can turn an insulating sulfide or selenide with moments into a metal, as r²SCAN did GaV₄S₈ in our tests, though most such metals had no gap in HSE06 either.", "r²SCAN can give a metal moments that are too large, or that the real one lacks, and can choose the wrong order."], "caution": "The crystal's structure or ground state is in some doubt; see the notes after the results.", "values": {"band_gap_eV": 0.0}, "structure": {"cell": {"a": 6.539, "b": 10.842, "c": 6.267, "beta": 90.41}, "sites": [["Ag", "2e", 0, 0.101, 0.25], ["Ag", "2e", 0, 0.73, 0.25], ["Cr", "2f", 0.5, 0.7511, 0.25], ["Zr", "2f", 0.5, 0.0826, 0.25], ["Zr", "2f", 0.5, 0.4167, 0.25], ["S", "4g", 0.2732, 0.0899, 0.9073], ["S", "4g", 0.2776, 0.2506, 0.4292], ["S", "4g", 0.284, 0.4096, 0.9093]], "relaxed_in": "r²SCAN", "starting_structure": "a calculated one from the Alexandria database"}, "ground_state": {"method": "r²SCAN", "program": "dft", "energy_above_hull_meV_per_atom": 89, "band_gap_eV": 0.0, "magnetic_order": "antiferromagnetic", "kind_of_order_is_decided_in_this_method": false}, "notes_on_the_results": {"notes": ["The remaining notes are on the crystal's structure and ground state.", "The crystal's relaxation began in space group C2/m with 11 atoms in the primitive cell, and didn't keep that symmetry.", "The magnetic order is undecided, since the lowest states are too close to rank with confidence.", "Against the structure on which the magnetic orders were first compared, the lowest one's relaxation shifts atoms by up to 4.21 Å.", "The ground state's Fermi level lies about 0.4 eV above a gap of about 1.0 eV, with 4 electrons between them for every 44 atoms."]}, "run_times": {"this_property": ["HSE06 single point with band energies, 2 runs (44 atoms, 9 k-points, bands at 11 k-points, spin-polarised): 24 to 35 min each on 32 vCPUs (AMD EPYC).", "PBEsol+U single point, 2 runs (44 atoms, 3 k-points, spin-polarised): 24 to 30 s each on 4 vCPUs (AMD EPYC).", "PBEsol+U search for the lowest filling of the orbitals (44 atoms, 3 k-points, spin-polarised, light settings): 11 min on 16 vCPUs (AMD EPYC).", "Together these used 34 vCPU-hours."]}}